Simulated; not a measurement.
{"formula": "Sr2GeO4", "space_group": "P2_1/c", "property": "vacancy", "of": {"defect": "O vacancy", "site": ["O", "4e", 0.2754, 0.5176, 0.061], "charge": 0}, "method": {"name": "r²SCAN supercell, relaxed in a fixed cell", "program": "dft", "known_error": "In 25 pure metals the vacancy's energy was 0.3 eV from the measured one on average and up to 1.1 eV off, and O's in twelve oxides 0.8 eV and up to 1.9; no alloy or metallic compound was checked, and of magnetic compounds only two oxides, whose O vacancies were 0.3 and 0.9 eV too high."}, "notes": ["It is in a supercell of 112 atoms that repeats every 12.3 Å.", "In the compound the chemical potential of O is at most its element's, and wherever it is lower, the vacancy costs less by as much.", "Only the neutral defect was calculated, though in a crystal with a gap a charged one may cost less.", "An element's sites are numbered in the order in which the structure lists them.", "The remaining notes are on the crystal's structure and ground state.", "The gap in r²SCAN is typically 20 to 30% too narrow, by our tests."], "structure": {"cell": {"a": 5.843, "b": 7.218, "c": 11.095, "beta": 116.92}, "sites": [["Sr", "4e", 0.0193, 0.0028, 0.3002], ["Sr", "4e", 0.2994, 0.6535, 0.571], ["Ge", "4e", 0.347, 0.217, 0.5821], ["O", "4e", 0.1437, 0.1693, 0.1379], ["O", "4e", 0.2653, 0.1709, 0.9253], ["O", "4e", 0.2754, 0.5176, 0.061], ["O", "4e", 0.3268, 0.7472, 0.3081]], "relaxed_in": "r²SCAN", "starting_structure": "a calculated one from the Materials Project"}, "values": {"formation_energy_with_its_atom_put_in_its_element_eV": 3.92, "the_same_with_no_atom_moved_eV": 4.6, "element_as": "O₂ molecules", "change_of_net_moment_muB": 0.0}, "ground_state": {"method": "r²SCAN", "program": "dft", "energy_above_hull_meV_per_atom": 0, "magnetic_order": "none"}, "notes_on_the_results": {"notes": ["Of the sites that DFT relaxed, the cheapest is O3.", "Relaxing moves the nearest atom, Ge, by 0.27 Å inwards.", "The crystal's gap in r²SCAN is 4.50 eV, and the vacancy leaves 2.0 electrons in it, about 1.4 eV above the valence band. Further filled levels lie up to about 0.1 eV above the valence band.", "A learned potential (PET-OMat) gave DFT its first guesses, and found no other low minimum by pushing the atoms around this vacancy. Also relaxed: O4, 0.40 eV higher (its largest move is Ge's 0.25 Å and its highest filled level lies about 1.3 eV above the valence band); O1, 0.51 eV higher (its largest move is Ge's 0.32 Å and its highest filled level lies about 1.4 eV above the valence band); O2, 0.61 eV higher (its largest move is Ge's 0.26 Å and its highest filled level lies about 1.5 eV above the valence band)."]}, "run_times": {"this_property": ["The learned potential PET-OMat, relaxations of a supercell with a vacancy (111 atoms, 4 defect positions): 1.7 min on 16 vCPUs (AMD EPYC).", "r²SCAN relaxation in a fixed cell, 6 runs (4 k-points): from 43 s (112 atoms, 5 steps) to 57 s (111 atoms, 7 steps) on 16 vCPUs (AMD EPYC), summing to 5.1 min.", "r²SCAN single point, 16 runs: from 10 s (28 atoms, 48 k-points) to 75 s (111 atoms, 12 k-points) on 16 vCPUs (AMD EPYC), summing to 12 min.", "r²SCAN single point (28 atoms, 16 k-points): 17 s on 4 vCPUs (AMD EPYC).", "Together these used 5.1 vCPU-hours.", "Its runs, timed or not, include those on the perfect crystal, but not any shared ones behind its element's energy."]}}